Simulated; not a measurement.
{"material": "amorphous SiO₂/largely crystalline HfO₂ with an oxide layer of 75% Ti and 25% Mo", "family": "dipole layers between amorphous silica and largely crystalline hafnia", "design": {"dopant": "Ti", "codopant": "Mo", "share": 25}, "added_cations_1e14_per_cm2": {"Mo": 1.81, "Ti": 5.44}, "method": "Learned potentials made this structure. NEP89 quenched the two films, and PET-MAD relaxed them, and then, with every mass set to 25 u, melted the middle of the stack at 5000 K, held it at 3200 K for 4.5 ps, cooled it to 1400 K in 9 ps and then to 100 K, and relaxed it. r²SCAN at 500 eV (PAW, Γ point, dipole correction) then relaxed it for up to 12 steps, towards 0.12 eV/Å. Atoms tagged 0 stayed where the potentials put them, and those tagged 2 moved as one body. The undoped stacks' and crystalline oxides' values were calculated beforehand in the DFT code, with the same PAW files. A threshold shift is the vacuum step of a blank, which is the same stack with a layer of HfO₂, less this stack's.", "check_against_measurements": "This method missed its check: for six elements, differences between mean shifts were 0.32 V off, where 0.25 was allowed and predicting no change gives 0.44. That supports a large change's direction, and not its size. The other quantities are unchecked. No measured shift was compared for Mo. Measured with Ti alone, in other stacks: about +0.25 V for 1 nm of its oxide (Maeng et al., Applied Physics Letters 96, 082905, 2010).", "limits": "There is no silicon channel, gate metal or fixed charge, and the layer was put at the interface by hand. The potentials have no explicit long-range electrostatics. PET-MAD's energies favour large dipoles more than r²SCAN's do, so it probably exaggerates differences between layers. The slab's free faces can set its gap. The melt's height is fixed by an assumed volume for each oxide, which the added thickness mostly repeats.", "note": "This is one small glass. Its step scatters from glass to glass by 0.6 to 1.2 V, depending on the layer, so only the mean of many is a prediction. A state's shares are as the DFT code divides it among the atoms, and another division would give other shares.", "zero_of_the_shifts": "The blank only adds HfO₂ to HfO₂, which should shift nothing, yet its vacuum step lies 0.26 ± 0.05 V from that of the stack with no layer, for an unknown cause. So the zero of these shifts is unsure by about that much, and those from the blank were mostly more negative than the measured ones. This layer's mean shift is negative from the blank and positive from the stack with no layer, so the calculation doesn't show which way it moves a threshold.", "threshold_shift_of_all_cells_V": {"mean": -0.128, "standard_error": 0.061, "cells": 125, "mean_from_the_stack_with_no_layer": 0.131}, "r2SCAN": {"vacuum_step_hafnia_less_silica_eV": -1.385, "slab_gap_eV": 2.557, "highest_filled_state_shares": {"Si": 0.0, "O": 0.95, "Hf": 0.05, "Mo": 0.0, "Ti": 0.0}, "lowest_empty_state_shares": {"Si": 0.01, "O": 0.35, "Hf": 0.02, "Mo": 0.51, "Ti": 0.1}, "threshold_shift_V": -0.141, "largest_force_left_eV_per_angstrom": 0.111, "dopants": {"Mo": {"effective_coordination_number": 4.29, "oxygen_bond_angstrom": 1.812, "share_of_its_oxygens_on_Si": 0.2, "share_of_its_oxygens_on_Hf": 0.5}, "Ti": {"effective_coordination_number": 4.23, "oxygen_bond_angstrom": 1.871, "share_of_its_oxygens_on_Si": 0.35, "share_of_its_oxygens_on_Hf": 0.52}}, "Si_O_Si_bridges": 43, "oxygens_on_one_Si": 10, "O_O_bonds": 0}, "structure_from_the_learned_potentials": {"cell_angstrom": [10.5, 10.5, 29.0], "elements": "Si Si O O Si O Si O Si Si O O O O O O Si O O Si O O Si O O O O O Si O O O O Si O O Si Si O O Si O Si Si O O Si Si O O O O O O Si O O O O O O O Si O O Si O Si Si O O Si O O O Hf Hf O Hf Hf O Hf Hf O O O O O O Hf O O O O O O O O O Hf Hf O O O Hf Hf O O O Hf O O O O Hf O Hf O O Hf Hf O Hf Hf Hf Hf O O O O O Hf O Hf O O O O O Hf O O O Hf Mo O O O O Ti O O O O O Ti O Ti O Ti O O O O O O Mo Ti Ti O", "tags": "10101111000111100010000110110000000110011110001110101001110001100001000111221222111212212211122122212112111212222121112212112121112222112121112211111111111111111111111111", "positions_angstrom": [[1.865, 8.185, 12.709], [3.743, 7.962, 6.063], [0.779, 7.444, 18.488], [6.683, 7.696, 7.958], [9.827, 6.538, 11.688], [1.322, 7.973, 9.31], [4.666, 9.07, 11.927], [2.702, 5.619, 9.114], [7.82, 4.75, 7.116], [2.595, 2.684, 7.393], [5.491, 1.182, 6.23], [10.042, 5.046, 12.216], [5.756, 2.871, 12.146], [2.19, 0.625, 14.742], [5.263, 9.779, 10.553], [7.615, 5.301, 8.635], [2.109, 6.927, 8.373], [10.08, 1.79, 8.229], [6.376, 6.744, 10.401], [6.416, 6.373, 8.843], [4.412, 10.348, 8.192], [3.906, 3.559, 7.712], [4.159, 0.345, 6.655], [0.716, 7.214, 12.139], [5.857, 8.089, 12.492], [9.396, 4.462, 6.953], [4.266, 1.576, 10.376], [4.239, 10.208, 13.003], [6.806, 7.455, 6.346], [1.114, 6.364, 7.241], [6.284, 1.548, 8.726], [2.072, 2.208, 8.829], [2.573, 7.153, 5.211], [4.028, 4.717, 8.833], [5.128, 5.672, 8.18], [0.057, 3.118, 10.528], [10.2, 8.045, 9.429], [6.64, 1.864, 7.16], [7.368, 5.939, 6.091], [3.282, 8.158, 11.859], [10.198, 3.464, 12.084], [3.099, 3.94, 15.132], [0.076, 10.249, 11.49], [9.496, 8.738, 6.418], [3.752, 9.564, 5.763], [1.523, 3.654, 6.719], [3.84, 0.202, 14.506], [0.604, 1.981, 9.488], [4.462, 4.163, 10.277], [0.493, 5.216, 5.023], [8.417, 7.182, 12.215], [6.892, 3.44, 6.883], [0.608, 2.739, 13.233], [9.544, 8.254, 7.98], [1.056, 6.641, 5.649], [9.727, 6.632, 10.066], [9.809, 9.175, 10.531], [0.811, 0.693, 10.419], [3.296, 7.754, 7.628], [2.926, 1.389, 6.502], [8.011, 1.134, 6.763], [9.504, 0.521, 12.439], [4.38, 2.899, 11.286], [10.473, 7.84, 5.466], [5.292, 7.533, 5.731], [9.605, 1.288, 6.735], [10.063, 10.273, 6.353], [5.124, 0.547, 9.479], [0.107, 3.94, 6.015], [7.954, 8.522, 5.876], [10.096, 2.412, 5.627], [6.825, 6.888, 11.958], [3.145, 6.041, 19.609], [5.534, 7.858, 18.202], [1.865, 4.027, 22.16], [8.585, 0.525, 23.542], [5.152, 7.912, 16.242], [4.583, 7.531, 21.966], [3.338, 0.528, 23.551], [5.999, 2.277, 22.441], [5.447, 3.548, 17.898], [9.941, 4.119, 16.621], [1.741, 2.326, 18.652], [9.836, 4.03, 21.956], [0.477, 2.229, 20.269], [9.835, 0.528, 21.959], [4.634, 2.281, 23.918], [3.256, 2.322, 20.053], [4.584, 0.531, 21.964], [0.752, 5.778, 22.441], [5.591, 5.709, 20.308], [0.943, 5.722, 16.572], [5.744, 2.399, 20.26], [9.833, 7.529, 21.956], [1.864, 7.53, 22.161], [8.189, 0.578, 18.306], [9.882, 2.28, 23.916], [7.442, 9.278, 23.965], [7.442, 5.773, 23.97], [4.564, 7.459, 19.902], [5.999, 9.278, 22.443], [0.382, 4.109, 18.472], [7.349, 1.311, 14.07], [2.192, 2.278, 23.977], [9.61, 7.457, 19.806], [9.563, 0.538, 19.848], [8.529, 5.798, 19.889], [2.193, 9.278, 23.976], [0.522, 9.376, 20.261], [3.337, 7.528, 23.553], [7.114, 0.527, 22.15], [4.584, 4.035, 21.966], [1.864, 0.528, 22.163], [2.996, 7.67, 17.008], [0.751, 2.277, 22.445], [0.397, 0.539, 18.24], [6.998, 2.223, 18.636], [8.628, 3.034, 12.535], [9.883, 9.274, 23.916], [8.588, 7.524, 23.542], [7.056, 9.372, 18.592], [7.441, 2.275, 23.964], [4.31, 0.513, 19.793], [1.692, 9.349, 18.585], [0.75, 9.277, 22.444], [9.417, 4.058, 19.907], [7.114, 4.028, 22.151], [0.561, 5.724, 20.288], [8.371, 2.288, 20.197], [8.501, 9.234, 20.081], [7.111, 7.526, 22.158], [3.337, 4.027, 23.552], [9.883, 5.775, 23.913], [8.587, 4.025, 23.54], [6.094, 3.85, 14.897], [4.259, 1.762, 14.567], [4.634, 5.778, 23.928], [4.348, 9.592, 15.526], [2.191, 5.778, 23.972], [4.398, 4.063, 19.692], [8.653, 5.684, 16.428], [5.775, 9.282, 20.324], [4.636, 9.28, 23.922], [5.997, 5.775, 22.449], [8.245, 7.43, 16.152], [8.53, 3.477, 17.952], [5.715, 0.546, 18.384], [6.976, 8.986, 16.548], [1.106, 9.302, 16.556], [1.525, 7.491, 16.029], [1.202, 9.654, 12.482], [6.623, 5.429, 12.659], [2.86, 0.604, 18.25], [2.834, 4.069, 18.245], [8.545, 7.856, 18.02], [2.634, 2.638, 14.044], [3.287, 9.127, 19.802], [4.747, 4.166, 16.116], [9.135, 3.037, 15.094], [1.599, 5.666, 18.634], [4.762, 5.871, 16.253], [9.847, 0.464, 15.155], [6.79, 7.097, 15.122], [0.94, 2.418, 16.565], [2.072, 7.788, 14.283], [9.654, 7.921, 15.292], [9.007, 1.59, 13.954], [0.858, 0.593, 16.119], [6.819, 3.752, 13.253], [3.158, 3.021, 12.335]]}, "structure_after_r2SCAN": {"cell_angstrom": [10.5, 10.5, 29.0], "elements": "Si Si O O Si O Si O Si Si O O O O O O Si O O Si O O Si O O O O O Si O O O O Si O O Si Si O O Si O Si Si O O Si Si O O O O O O Si O O O O O O O Si O O Si O Si Si O O Si O O O Hf Hf O Hf Hf O Hf Hf O O O O O O Hf O O O O O O O O O Hf Hf O O O Hf Hf O O O Hf O O O O Hf O Hf O O Hf Hf O Hf Hf Hf Hf O O O O O Hf O Hf O O O O O Hf O O O Hf Mo O O O O Ti O O O O O Ti O Ti O Ti O O O O O O Mo Ti Ti O", "tags": "10101111000111100010000110110000000110011110001110101001110001100001000111221222111212212211122122212112111212222121112212112121112222112121112211111111111111111111111111", "positions_angstrom": [[2.047, 8.118, 12.429], [3.743, 7.962, 6.063], [1.255, 7.346, 17.992], [6.683, 7.696, 7.958], [9.922, 6.483, 11.617], [1.334, 7.986, 9.296], [4.849, 9.102, 11.786], [2.706, 5.624, 9.119], [7.82, 4.75, 7.116], [2.595, 2.684, 7.393], [5.491, 1.182, 6.23], [10.004, 5.003, 12.214], [5.787, 2.764, 12.025], [2.393, 0.415, 14.35], [5.517, 9.771, 10.446], [7.615, 5.301, 8.635], [2.109, 6.927, 8.373], [10.08, 1.79, 8.229], [6.404, 6.814, 10.375], [6.416, 6.373, 8.843], [4.412, 10.348, 8.192], [3.906, 3.559, 7.712], [4.159, 0.345, 6.655], [0.895, 7.07, 11.976], [5.96, 8.1, 12.488], [9.396, 4.462, 6.953], [4.242, 1.487, 10.316], [4.488, 10.318, 12.791], [6.806, 7.455, 6.346], [1.114, 6.364, 7.241], [6.284, 1.548, 8.726], [2.072, 2.208, 8.829], [2.573, 7.153, 5.211], [4.028, 4.717, 8.833], [5.128, 5.672, 8.18], [0.095, 3.052, 10.546], [10.211, 7.984, 9.397], [6.64, 1.864, 7.16], [7.368, 5.939, 6.091], [3.45, 8.242, 11.576], [10.231, 3.422, 12.087], [3.354, 4.085, 14.742], [0.117, 10.157, 11.383], [9.496, 8.738, 6.418], [3.752, 9.564, 5.763], [1.523, 3.654, 6.719], [4.069, 0.207, 14.31], [0.618, 1.942, 9.472], [4.431, 4.111, 10.264], [0.493, 5.216, 5.023], [8.522, 7.172, 12.126], [6.892, 3.44, 6.883], [0.661, 2.816, 13.265], [9.544, 8.254, 7.98], [1.056, 6.641, 5.649], [9.798, 6.535, 9.994], [9.781, 9.079, 10.505], [0.827, 0.59, 10.296], [3.296, 7.754, 7.628], [2.926, 1.389, 6.502], [8.011, 1.134, 6.763], [9.566, 0.46, 12.308], [4.373, 2.804, 11.228], [10.473, 7.84, 5.466], [5.292, 7.533, 5.731], [9.605, 1.288, 6.735], [10.063, 10.273, 6.353], [5.179, 0.527, 9.441], [0.107, 3.94, 6.015], [7.954, 8.522, 5.876], [10.096, 2.412, 5.627], [6.921, 6.897, 11.912], [3.704, 5.897, 19.044], [6.058, 7.797, 17.665], [2.431, 3.954, 21.605], [9.15, 0.452, 22.987], [5.614, 7.87, 15.732], [5.149, 7.458, 21.412], [3.904, 0.455, 22.997], [6.564, 2.204, 21.887], [6.034, 3.548, 17.484], [10.418, 3.994, 16.091], [2.325, 2.246, 18.084], [10.401, 3.957, 21.401], [1.052, 2.157, 19.707], [10.4, 0.455, 21.405], [5.2, 2.208, 23.363], [3.799, 2.277, 19.48], [5.149, 0.458, 21.409], [1.317, 5.705, 21.887], [6.145, 5.655, 19.766], [1.444, 5.65, 16.112], [6.297, 2.292, 19.739], [10.398, 7.456, 21.402], [2.43, 7.456, 21.607], [8.74, 0.533, 17.75], [10.448, 2.207, 23.361], [8.008, 9.206, 23.411], [8.007, 5.7, 23.416], [5.089, 7.377, 19.349], [6.564, 9.205, 21.889], [0.983, 3.995, 17.901], [7.369, 0.969, 13.992], [2.757, 2.205, 23.422], [10.113, 7.399, 19.268], [10.101, 0.49, 19.308], [9.094, 5.726, 19.363], [2.758, 9.205, 23.422], [1.074, 9.329, 19.701], [3.902, 7.455, 22.999], [7.679, 0.454, 21.595], [5.15, 3.962, 21.411], [2.429, 0.455, 21.609], [3.406, 7.666, 16.728], [1.317, 2.204, 21.89], [0.936, 0.542, 17.678], [7.54, 2.182, 18.112], [8.67, 2.914, 12.491], [10.449, 9.201, 23.361], [9.153, 7.451, 22.988], [7.584, 9.33, 18.01], [8.006, 2.202, 23.41], [4.872, 0.438, 19.261], [2.266, 9.26, 18.064], [1.316, 9.204, 21.89], [10.013, 3.991, 19.369], [7.68, 3.955, 21.597], [1.129, 5.601, 19.736], [8.932, 2.216, 19.669], [9.044, 9.177, 19.499], [7.676, 7.452, 21.603], [3.902, 3.954, 22.998], [10.448, 5.702, 23.358], [9.152, 3.952, 22.986], [6.312, 3.72, 14.684], [4.327, 1.765, 14.666], [5.199, 5.705, 23.373], [4.658, 9.549, 15.239], [2.756, 5.705, 23.418], [4.972, 4.007, 19.173], [9.227, 5.586, 15.801], [6.33, 9.212, 19.758], [5.201, 9.207, 23.368], [6.562, 5.702, 21.894], [8.701, 7.318, 15.612], [9.09, 3.479, 17.513], [6.254, 0.501, 17.837], [7.441, 8.93, 15.973], [1.417, 9.164, 16.128], [1.974, 7.404, 15.674], [1.265, 9.532, 12.319], [6.671, 5.407, 12.496], [3.403, 0.498, 17.757], [3.482, 3.952, 17.542], [9.036, 7.759, 17.447], [2.686, 2.632, 14.036], [3.832, 9.039, 19.304], [4.909, 4.155, 15.855], [9.148, 2.766, 15.032], [2.125, 5.604, 18.078], [5.071, 5.867, 15.866], [9.969, 0.254, 14.943], [7.193, 6.94, 14.682], [1.45, 2.353, 15.89], [2.473, 7.695, 13.945], [10.001, 7.882, 14.656], [8.986, 1.391, 13.856], [1.086, 0.436, 15.681], [6.9, 3.718, 13.028], [3.151, 2.827, 12.268]]}, "run_times": ["melt and quench of 2 cells with the learned potential PET-MAD, 64 runs (170 atoms): 2,052 to 5,872 s each on 4 vCPUs (AMD EPYC, Intel Xeon).", "r²SCAN relaxation, 127 runs (170 atoms): 117 to 719 s each on 16 vCPUs (AMD EPYC, Intel Xeon).", "HSE06 single point, 4 runs (170 atoms): 478 to 1,026 s each on 16 vCPUs (AMD EPYC, Intel Xeon)."]}